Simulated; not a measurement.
{"series": "Guests put into the same voids of amorphous Ru₇₀Ta₃₀, in which only the guest changes", "guest": "W", "host": "amorphous Ru₇₀Ta₃₀", "what": "One extra W atom, put in turn into each cell's roomiest void and the roomiest that lies 4.5 Å or more from that, and the lowest way that was found out of the place in which it comes to rest. That can be the site of a host atom, which it has pushed away. These are single hops, often uphill or with neighbours moving too, and not a path across the film.", "method": "Plane-wave PAW DFT in our DFT code, in neutral cells at the host's own lattice, with a Gaussian smearing of 0.1 eV and no vibrational terms. r²SCAN relaxed the atoms to about 0.025 eV/Å, and ran climbing-image elastic bands to 0.06, at the one k-point (¼, ¼, ¼) and without the program's default test that a top has only one unstable direction. Its energies are single points with a search for lower electronic states, on a shifted 2×2×2 mesh, with a smooth cutoff centred on 510 eV, and are extrapolated to no smearing. PBEsol and RPBE have the same structures, scaled to the host's volume in that functional, with no relaxation or search of their own, so a very low barrier can come out negative. They start from r²SCAN's state, or for a foreign guest from V to Ni afresh, with a moment on it.", "search": "The learned potential PET-MAD-S 1.6 let the guest fall, up to six times, to any lower state that it found within 2 Å or behind a barrier under 0.3 eV. It then pulled it in up to 16 directions until it rested in a well 2 Å or more away, and relaxed up to six of those paths. r²SCAN ran up to four of the lowest. From r²SCAN's start, another learned potential then made bands to up to 32 points around the guest, and r²SCAN ran up to three of the lowest. Where r²SCAN met a lower start, both searches proposed again from there, for up to six rounds in all. r²SCAN's lowest band from the last start that moves the guest 1.8 Å or more is given, with any that ends in a well preferred. In 1 of the voids a like guest's result pointed to a much lower path or site, so its path, or its whole structure with this guest in its place, was tried too, with more rounds from any lower start. ", "definitions": "The solution energy is the cell's with the guest, less the host's and that of an atom of the guest's element. Where the host relaxed to a lower state once the guest was taken out, that state is the reference (host_settled_by_eV). The barrier is the path's top over its start, and the top over the element is the sum of those two. Any settling of the glass along the path counts in its top and end. An element's reference is its crystal, relaxed in each functional: body-centred cubic W. A rate is (kT/h) exp(−barrier/kT), with that prefactor assumed, for a guest that is already at the start. It ignores the hop back, and so is no rate of diffusion. Neighbours lie within 0.45 Å of the sum of the two covalent radii. Charges and volumes are Bader's, and are null where the program warned of unstable basins at or beside the guest, and for Be, whose charges proved erratic. Moments are Hirshfeld's, and in a host that is otherwise no magnet a small one on the cell alone may be an artefact. atoms_near lists those within 3.6 Å of the guest, by their x, y and z from it in Å. band is at the one k-point, and gives each image's distance of the guest from its start in Å, and its energy in eV. Of the other bands, an unfinished one was usually stopped as too high, so its top is no saddle, and one to no well ends under 0.05 eV below its top. band's_warnings are the program's own codes. estimated_change_at_a_relaxed_volume_eV comes from the pressures and the bulk modulus, and isn't included in any value.", "lab_check": "This missed its check. In 16 scored cases in glasses of metals alone, the main method's mean barrier was on average 48% from the measured activation energy of diffusion (Hahn et al., 1987; Dörner and Mehrer, 1991; Sharma et al., 1994; Faupel et al., 2003; Rigoni et al., 2024), and too low in all, where our mark was 20%. So these single hops' barriers and rates shouldn't be taken for those of long-range diffusion. Changes between guests in one glass were off by a mean of 0.18 eV, or 65% of their measured size, and 8 of the 8 over 0.3 eV had the right sign. Ag's mean barrier in CuZr was 32% over a doubtful measurement that we had set aside beforehand. No solution energy was checked.", "known_errors": "Sites differ, so in nitrides and carbides a case's mean solution energy has a standard error of about 0.24 eV (34% of its typical size), and its mean barrier one of 0.23 eV (18%). In other hosts those are 0.16 eV (26%) and 0.18 eV (16%). A missed path leaves a barrier too high, and a missed site leaves a solution energy too high and usually its barrier too low. A settling of the glass that no run exposed counts as binding, and leaves a solution energy too low. The later rounds of the search lowered the first round's top by over 0.1 eV in 161 of 791 voids. In 5% of hops the motion across the top is chiefly the host's, so the barrier of the guest's own step may differ. In 15 cases, a search twice as hard from another seed moved 90 solution energies by a mean of 0.24 eV (31% of their mean size): 22 down and 14 up by over 0.1 eV, and at worst by 2.0. It moved 88 barriers by a mean of 0.29 eV (22% of their mean size): 22 down and 24 up by over 0.1 eV, and at worst by 2.5. It moved those 15 cases' mean barriers by a mean of 0.16 eV (12% of their mean size). Going from the one k-point to the mesh moved 1309 barriers of voids and vacancies by a mean of 0.05 eV (5% of their mean size), and a 3×3×3 mesh then moved 16 voids' barriers by a mean of 0.02 eV (1% of their mean size). VASP's r²SCAN, on the same structures, differed from 23 barriers by a mean of 0.005 eV (0.5% of their mean size). The test of a top's order left 13 voids' barriers unchanged, 12 of them in metallic glasses. Three more, in trial cells of nitrides, gave no comparison, as the repeat found a lower start. No larger cell was tried.", "the_host": {"cells": "3 periodic cells with no surface, chosen from four or five for a low energy and no strong Bragg peak, though so small a cell can be partly ordered or demixed. Learned potentials quenched them from the melt (NEP89, under 1 GPa, at about 100 K/ps; PET-MAD-S 1.6 at about 60 K/ps). The learned PET-MAD-S 1.6 annealed each briefly and kept whichever of 460 or more local disturbances, swaps of unlike atoms among them, lowered it, and r²SCAN relaxed it to about zero stress. Such a glass can still settle further, and a deposited film can be more porous, less pure or crystalline.", "atoms_in_a_cell": {"Ru": 70, "Ta": 30}, "in_r²SCAN_without_spin": {"density_g_cm3": 13.65, "one_cell's_rough_bulk_modulus_GPa": 280, "states_at_the_Fermi_level_per_eV_and_atom": 0.82, "mean_Bader_charges_e": {"Ru": -0.55, "Ta": 1.28}}}, "over_the_voids": {"solution_energy_eV": {"count": 6, "mean": {"r²SCAN": 0.33, "PBEsol": 0.3, "RPBE": 0.28}, "r²SCAN's_range": [-0.99, 1.57], "r²SCAN's_standard_error": 0.41, "methods'_agreement_beyond_0.05_eV": {"on_each_member's_sign": {"agree": 6, "disagree": 0}, "on_each_pair's_order": {"agree": 15, "disagree": 0}}}, "barrier_eV": {"count": 6, "mean": {"r²SCAN": 1.89, "PBEsol": 1.87, "RPBE": 1.75}, "r²SCAN's_range": [3.28], "r²SCAN's_standard_error": 0.31, "methods'_agreement_beyond_0.05_eV": {"on_each_member's_sign": {"agree": 6, "disagree": 0}, "on_each_pair's_order": {"agree": 14, "disagree": 0, "too_close_to_tell": 1}}}, "top_over_the_element_eV": {"count": 6, "mean": {"r²SCAN": 2.22, "PBEsol": 2.18, "RPBE": 2.03}, "r²SCAN's_range": [1.04, 3.56], "r²SCAN's_standard_error": 0.4, "methods'_agreement_beyond_0.05_eV": {"on_each_member's_sign": {"agree": 6, "disagree": 0}, "on_each_pair's_order": {"agree": 15, "disagree": 0}}}}, "voids": [{"cell": 1, "took_the_site_of_a_host_atom": "Ru", "solution_energy_eV": {"r²SCAN": 1.57, "PBEsol": 1.69, "RPBE": 1.44}, "barrier_eV": {"r²SCAN": 1.99, "PBEsol": 1.92, "RPBE": 1.8}, "top_over_the_element_eV": {"r²SCAN": 3.56, "PBEsol": 3.6, "RPBE": 3.24}, "end_over_start_eV": {"PBEsol": 1.2, "RPBE": 1.11}, "log10_of_the_hop's_rate_per_s": {"100 °C": {"r²SCAN": -13.9, "PBEsol": -13.0, "RPBE": -11.4, "spread": 2.5}, "400 °C": {"r²SCAN": -1.7, "PBEsol": -1.2, "RPBE": -0.3, "spread": 1.4}}, "in_r²SCAN": {"start's_distance_from_the_void_Å": 1.6, "at_the_start": {"neighbours": {"Ru": {"count": 8, "shortest_Å": 2.43, "mean_Å": 2.68}, "Ta": {"count": 5, "shortest_Å": 2.97, "mean_Å": 3.1}}, "charge_e": 0.6, "volume_Å³": 14.5, "moment_μB": 0.0, "atoms_near": "Ru -1.86 1.10 -1.12; Ru 1.91 1.51 0.52; Ru 0.68 -2.37 -0.48; Ru -0.36 -1.53 2.06; Ru -0.55 2.31 1.15; Ru 2.21 -0.98 1.27; Ru 2.36 -0.41 -1.53; Ta -2.47 0.33 1.62; Ta 0.54 2.18 -1.97; Ta 0.41 -0.62 -3.06; Ta -2.01 -2.42 0.37; Ta 0.71 0.70 3.05; Ru -1.83 -1.55 -2.16"}, "host_atoms_displaced_over_1_Å_at_the_start": {"Ru": 6}, "rise_in_the_cell's_pressure_on_insertion_GPa": 3.56, "estimated_change_at_a_relaxed_volume_eV": {"solution_energy": -0.22, "barrier": -0.03}, "at_the_top": {"neighbours": {"Ru": {"count": 9, "shortest_Å": 2.4, "mean_Å": 2.74}, "Ta": {"count": 4, "shortest_Å": 2.94, "mean_Å": 3.18}}, "charge_e": 0.62, "volume_Å³": 14.4, "moment_μB": 0.0}, "moving_most_across_the_top": "Ru, 2.4 Å from the guest", "at_the_end": {"neighbours": {"Ru": {"count": 9, "shortest_Å": 2.5, "mean_Å": 2.72}, "Ta": {"count": 4, "shortest_Å": 2.9, "mean_Å": 3.19}}, "charge_e": 0.75, "volume_Å³": 14.2, "moment_μB": 0.0}, "jump_Å": 2.17, "neighbours_left_behind": 5, "other_atoms_that_moved_over_1_Å": ["Ru 2.4", "Ru 1.5", "Ru 1.1"], "band": [[0.0, 0.0], [0.1, -0.02], [0.1, 0.08], [0.2, 0.42], [0.6, 1.25], [0.9, 1.82], [1.2, 1.57], [1.5, 1.45], [1.8, 1.45], [2.0, 1.2], [2.2, 1.12]], "band's_warnings": ["neb_end_point"], "other_bands'_tops_eV": ["2.59 (unfinished)", "3.16 (unfinished)", "3.34 (unfinished)"], "moved_with_spin": false, "rise_in_the_cell's_pressure_from_start_to_top_GPa": 0.26}}, {"cell": 1, "barrier_eV": {"PBEsol": 1.1, "RPBE": 1.04}, "end_over_start_eV": {"PBEsol": -0.68, "RPBE": -0.56}, "log10_of_the_hop's_rate_per_s": {"100 °C": {"r²SCAN": -2.8, "PBEsol": -1.9, "RPBE": -1.1, "spread": 1.7}, "400 °C": {"r²SCAN": 4.4, "PBEsol": 4.9, "RPBE": 5.4, "spread": 1.0}}, "in_r²SCAN": {"start's_distance_from_the_void_Å": 2.0, "at_the_start": {"neighbours": {"Ru": {"count": 8, "shortest_Å": 2.44, "mean_Å": 2.68}, "Ta": {"count": 5, "shortest_Å": 2.96, "mean_Å": 3.18}}, "charge_e": 0.74, "volume_Å³": 14.1, "moment_μB": 0.0, "atoms_near": "Ru -0.25 -0.65 2.34; Ru 2.26 0.64 -0.78; Ru -0.16 0.86 -2.37; Ru -2.49 -0.37 0.44; Ru 0.97 1.95 1.45; Ru 0.70 -2.52 -0.63; Ru -1.56 2.18 -0.30; Ta -1.01 -1.50 -2.35; Ta -1.23 -2.66 1.06; Ta 2.57 -0.29 1.86; Ta -1.61 1.84 2.23; Ta 0.73 3.09 -1.05; Ru 1.84 -1.25 -2.60"}, "host_atoms_displaced_over_1_Å_at_the_start": {"Ru": 8, "Ta": 1}, "rise_in_the_cell's_pressure_on_insertion_GPa": 3.32, "estimated_change_at_a_relaxed_volume_eV": {"solution_energy": -0.19, "barrier": -0.07}, "at_the_top": {"neighbours": {"Ru": {"count": 8, "shortest_Å": 2.41, "mean_Å": 2.69}, "Ta": {"count": 5, "shortest_Å": 2.93, "mean_Å": 3.39}}, "charge_e": 0.71, "volume_Å³": 15.1, "moment_μB": 0.0}, "moving_most_across_the_top": "the guest", "at_the_end": {"neighbours": {"Ru": {"count": 9, "shortest_Å": 2.5, "mean_Å": 2.86}, "Ta": {"count": 5, "shortest_Å": 2.64, "mean_Å": 2.96}}, "charge_e": 0.38, "volume_Å³": 15.6, "moment_μB": 0.0}, "jump_Å": 2.34, "neighbours_left_behind": 6, "other_atoms_that_moved_over_1_Å": ["Ru 1.7", "Ru 1.6", "Ru 1.2"], "band": [[0.0, 0.0], [0.1, 0.43], [0.2, 0.84], [0.6, 0.92], [0.7, 0.95], [0.8, 1.21], [1.4, 1.2], [2.0, 0.74], [2.4, 0.23], [2.4, -0.04], [2.3, -0.53]], "other_bands'_tops_eV": ["1.25", "1.74 (unfinished)"], "moved_with_spin": false, "rise_in_the_cell's_pressure_from_start_to_top_GPa": 0.57}}, {"cell": 2, "doubts": ["Some of these results are doubtful; see the notes after them."], "solution_energy_eV": {"r²SCAN": 0.49, "PBEsol": 0.34, "RPBE": 0.39}, "barrier_eV": {"r²SCAN": 1.4, "PBEsol": 1.32, "RPBE": 1.3}, "top_over_the_element_eV": {"r²SCAN": 1.9, "PBEsol": 1.66, "RPBE": 1.7}, "end_over_start_eV": {"r²SCAN": 1.38, "PBEsol": 1.28, "RPBE": 1.27}, "log10_of_the_hop's_rate_per_s": {"100 °C": {"r²SCAN": -6.1, "PBEsol": -5.0, "RPBE": -4.7, "spread": 1.4}, "400 °C": {"r²SCAN": 2.6, "PBEsol": 3.2, "RPBE": 3.4, "spread": 0.8}}, "in_r²SCAN": {"start's_distance_from_the_void_Å": 0.7, "at_the_start": {"neighbours": {"Ru": {"count": 8, "shortest_Å": 2.41, "mean_Å": 2.89}, "Ta": {"count": 6, "shortest_Å": 2.65, "mean_Å": 3.0}}, "charge_e": 0.16, "volume_Å³": 15.8, "moment_μB": 0.0, "atoms_near": "Ru -1.69 0.21 -1.71; Ru 0.65 2.41 0.24; Ru -2.30 0.10 1.04; Ta 1.96 -0.20 1.77; Ru 0.73 -1.62 -2.06; Ta 2.33 1.01 -1.13; Ta -1.32 -2.46 -0.68; Ru 0.87 -2.80 0.51; Ta -0.80 -1.79 2.28; Ta -0.51 1.65 2.51; Ru -1.94 2.56 0.01; Ru 2.92 -1.53 -0.48; Ru -0.30 2.55 -2.28"}, "host_atoms_displaced_over_1_Å_at_the_start": {"Ru": 1}, "rise_in_the_cell's_pressure_on_insertion_GPa": 2.81, "estimated_change_at_a_relaxed_volume_eV": {"solution_energy": -0.14, "barrier": 0.02}, "at_the_top": {"neighbours": {"Ru": {"count": 8, "shortest_Å": 2.5, "mean_Å": 2.82}, "Ta": {"count": 5, "shortest_Å": 2.55, "mean_Å": 2.97}}, "charge_e": 0.32, "volume_Å³": 15.3, "moment_μB": 0.0}, "moving_most_across_the_top": "the guest", "at_the_end": {"neighbours": {"Ru": {"count": 8, "shortest_Å": 2.47, "mean_Å": 2.83}, "Ta": {"count": 5, "shortest_Å": 2.66, "mean_Å": 2.99}}, "charge_e": 0.55, "volume_Å³": 15.0, "moment_μB": 0.0}, "jump_Å": 2.12, "neighbours_left_behind": 5, "other_atoms_that_moved_over_1_Å": ["Ru 1.3", "Ru 1.3", "Ta 1.1"], "band": [[0.0, 0.0], [0.0, 0.32], [0.3, 0.76], [1.0, 1.05], [1.4, 1.42], [1.8, 1.15], [1.8, 1.3], [1.9, 1.28], [2.1, 1.34]], "band's_warnings": ["neb_end_point"], "other_bands'_tops_eV": ["1.42", "1.91 (unfinished)", "1.93 (unfinished)", "2.35 (unfinished)", "2.36 (unfinished)"], "moved_with_spin": false, "rise_in_the_cell's_pressure_from_start_to_top_GPa": -0.24}, "notes_on_the_results": {"doubts": ["The end lies under 0.05 eV below the top, on the band or in the single points, so the guest may fall straight back."]}}, {"cell": 2, "took_the_site_of_a_host_atom": "Ru", "solution_energy_eV": {"r²SCAN": -0.31, "PBEsol": -0.48, "RPBE": -0.36}, "barrier_eV": {"r²SCAN": 3.28, "PBEsol": 3.35, "RPBE": 3.08}, "top_over_the_element_eV": {"r²SCAN": 2.97, "PBEsol": 2.87, "RPBE": 2.73}, "end_over_start_eV": {"r²SCAN": -0.22, "PBEsol": -0.16, "RPBE": -0.19}, "log10_of_the_hop's_rate_per_s": {"100 °C": {"r²SCAN": -31.4, "PBEsol": -32.4, "RPBE": -28.7, "spread": 3.7}, "400 °C": {"r²SCAN": -11.4, "PBEsol": -12.0, "RPBE": -9.9, "spread": 2.1}}, "in_r²SCAN": {"start's_distance_from_the_void_Å": 1.5, "at_the_start": {"neighbours": {"Ru": {"count": 10, "shortest_Å": 2.43, "mean_Å": 2.8}, "Ta": {"count": 4, "shortest_Å": 2.87, "mean_Å": 3.18}}, "charge_e": 0.62, "volume_Å³": 14.7, "moment_μB": 0.0, "atoms_near": "Ru -0.80 -2.29 0.06; Ru 1.16 -1.21 1.95; Ru -0.23 2.55 0.35; Ru -2.50 0.93 0.28; Ru 1.97 1.39 1.26; Ru -1.51 -0.76 2.16; Ru 0.20 -0.02 -2.85; Ta 2.01 1.42 -1.49; Ru -1.13 1.89 -1.87; Ta -2.37 -0.62 -1.76; Ta 1.72 -2.00 -1.64; Ru 3.07 -0.64 0.14; Ru 0.33 1.05 3.22"}, "host_atoms_displaced_over_1_Å_at_the_start": {"Ru": 2}, "rise_in_the_cell's_pressure_on_insertion_GPa": 2.52, "estimated_change_at_a_relaxed_volume_eV": {"solution_energy": -0.11, "barrier": -0.08}, "at_the_top": {"neighbours": {"Ru": {"count": 11, "shortest_Å": 2.49, "mean_Å": 2.92}, "Ta": {"count": 2, "shortest_Å": 2.82, "mean_Å": 2.95}}, "charge_e": 0.68, "volume_Å³": 15.6, "moment_μB": 0.0, "atoms_near": "Ru 2.02 -0.94 -1.11; Ru 1.63 -0.80 1.77; Ru -1.11 -0.56 2.25; Ru -2.22 1.30 0.36; Ru 0.20 2.65 0.54; Ta -2.07 -0.09 -1.90; Ru -0.73 2.24 -1.74; Ru 0.65 0.39 -2.85; Ta 2.27 1.75 -1.15; Ru -2.75 -1.38 0.46; Ru -0.15 -2.17 -2.44; Ru 2.52 1.69 1.46; Ru 0.71 1.36 3.18"}, "moving_most_across_the_top": "the guest", "at_the_end": {"neighbours": {"Ru": {"count": 9, "shortest_Å": 2.44, "mean_Å": 2.71}, "Ta": {"count": 3, "shortest_Å": 3.01, "mean_Å": 3.07}}, "charge_e": 0.72, "volume_Å³": 14.3, "moment_μB": 0.0}, "jump_Å": 2.43, "neighbours_left_behind": 9, "other_atoms_that_moved_over_1_Å": ["Ru 2.4"], "band": [[0.0, 0.0], [0.5, 1.73], [0.5, 2.92], [0.5, 3.4], [1.9, 2.75], [2.4, 1.62], [2.4, -0.18]], "other_bands'_tops_eV": ["3.67", "3.75", "4.13", "4.05 (unfinished)", "4.32 (unfinished)"], "moved_with_spin": false, "rise_in_the_cell's_pressure_from_start_to_top_GPa": 0.76}}, {"cell": 3, "solution_energy_eV": {"r²SCAN": -0.99, "PBEsol": -1.06, "RPBE": -0.97}, "barrier_eV": {"r²SCAN": 2.04, "PBEsol": 1.94, "RPBE": 1.87}, "top_over_the_element_eV": {"r²SCAN": 1.04, "PBEsol": 0.88, "RPBE": 0.9}, "end_over_start_eV": {"r²SCAN": 1.52, "PBEsol": 1.35}, "log10_of_the_hop's_rate_per_s": {"100 °C": {"r²SCAN": -14.6, "PBEsol": -13.3, "RPBE": -12.4, "spread": 2.2}, "400 °C": {"r²SCAN": -2.1, "PBEsol": -1.4, "RPBE": -0.9, "spread": 1.2}}, "host_settled_by_eV": {"r²SCAN": 0.08}, "in_r²SCAN": {"start's_distance_from_the_void_Å": 3.6, "at_the_start": {"neighbours": {"Ru": {"count": 10, "shortest_Å": 2.42, "mean_Å": 2.81}, "Ta": {"count": 3, "shortest_Å": 2.79, "mean_Å": 2.9}}, "charge_e": 0.55, "volume_Å³": 14.2, "moment_μB": 0.0}, "host_atoms_displaced_over_1_Å_at_the_start": {"Ru": 11, "Ta": 2}, "rise_in_the_cell's_pressure_on_insertion_GPa": 2.27, "estimated_change_at_a_relaxed_volume_eV": {"solution_energy": -0.12, "barrier": -0.05}, "at_the_top": {"neighbours": {"Ru": {"count": 10, "shortest_Å": 2.51, "mean_Å": 2.91}, "Ta": {"count": 3, "shortest_Å": 2.78, "mean_Å": 2.89}}, "charge_e": 0.51, "volume_Å³": 16.0, "moment_μB": 0.0, "atoms_near": "Ru -0.62 1.23 -2.09; Ru 1.94 1.50 -0.66; Ru 0.05 -0.80 2.51; Ru 0.05 -1.93 -1.91; Ta 0.93 1.58 2.08; Ru 1.25 -2.39 0.73; Ta -1.70 -2.19 0.54; Ru -2.33 -0.68 -1.63; Ru -0.31 3.00 -0.42; Ta 2.48 -1.09 -1.42; Ru 2.84 -0.39 1.16; Ru -1.40 2.41 1.81; Ru 1.41 0.38 -3.18"}, "moving_most_across_the_top": "the guest", "at_the_end": {"neighbours": {"Ru": {"count": 8, "shortest_Å": 2.55, "mean_Å": 2.79}, "Ta": {"count": 4, "shortest_Å": 2.79, "mean_Å": 2.92}}, "charge_e": 0.5, "volume_Å³": 15.8, "moment_μB": 0.0}, "jump_Å": 2.18, "neighbours_left_behind": 6, "other_atoms_that_moved_over_1_Å": ["Ru 2.5", "Ru 2.2"], "band": [[0.0, 0.0], [0.1, 0.17], [0.2, 0.77], [0.5, 1.44], [0.6, 1.89], [0.5, 1.95], [0.6, 2.0], [1.1, 1.86], [1.8, 1.68], [2.1, 1.52], [2.2, 1.38]], "other_bands'_tops_eV": ["2.50", "2.59", "2.87 (unfinished)", "2.92 (unfinished)", "2.92 (unfinished)", "4.03 (unfinished)"], "moved_with_spin": false, "rise_in_the_cell's_pressure_from_start_to_top_GPa": 0.45}}, {"cell": 3, "solution_energy_eV": {"r²SCAN": -0.14, "PBEsol": -0.27, "RPBE": -0.15}, "barrier_eV": {"r²SCAN": 1.47, "PBEsol": 1.62, "RPBE": 1.41}, "top_over_the_element_eV": {"r²SCAN": 1.33, "PBEsol": 1.35, "RPBE": 1.26}, "end_over_start_eV": {"r²SCAN": -0.1, "PBEsol": -0.1, "RPBE": -0.1}, "log10_of_the_hop's_rate_per_s": {"100 °C": {"r²SCAN": -6.9, "PBEsol": -8.9, "RPBE": -6.1, "spread": 2.8}, "400 °C": {"r²SCAN": 2.2, "PBEsol": 1.0, "RPBE": 2.6, "spread": 1.6}}, "host_settled_by_eV": {"r²SCAN": 0.26}, "in_r²SCAN": {"start's_distance_from_the_void_Å": 1.0, "at_the_start": {"neighbours": {"Ru": {"count": 8, "shortest_Å": 2.46, "mean_Å": 2.85}, "Ta": {"count": 5, "shortest_Å": 2.71, "mean_Å": 2.94}}, "charge_e": 0.29, "volume_Å³": 15.4, "moment_μB": 0.0}, "host_atoms_displaced_over_1_Å_at_the_start": {"Ru": 6}, "rise_in_the_cell's_pressure_on_insertion_GPa": 2.22, "estimated_change_at_a_relaxed_volume_eV": {"solution_energy": -0.09, "barrier": -0.09}, "at_the_top": {"neighbours": {"Ru": {"count": 7, "shortest_Å": 2.44, "mean_Å": 2.73}, "Ta": {"count": 5, "shortest_Å": 2.8, "mean_Å": 3.05}}, "charge_e": 0.33, "volume_Å³": 16.3, "moment_μB": 0.0}, "moving_most_across_the_top": "Ru, 2.6 Å from the guest", "at_the_end": {"neighbours": {"Ru": {"count": 8, "shortest_Å": 2.48, "mean_Å": 2.71}, "Ta": {"count": 4, "shortest_Å": 2.63, "mean_Å": 2.95}}, "charge_e": 0.52, "volume_Å³": 14.8, "moment_μB": 0.0}, "jump_Å": 2.42, "neighbours_left_behind": 7, "other_atoms_that_moved_over_1_Å": ["Ru 2.7", "Ru 2.6"], "band": [[0.0, 0.0], [0.3, 0.26], [0.5, 1.11], [0.7], [0.9, 0.93], [1.4, 0.99], [1.8, 0.8], [2.0, 0.35], [2.1, 0.07], [2.3, 0.09], [2.4, -0.06]], "other_bands'_tops_eV": ["1.35", "1.65 (to no well)", "2.15 (unfinished)", "2.34 (unfinished)", "2.40 (unfinished)"], "moved_with_spin": false, "rise_in_the_cell's_pressure_from_start_to_top_GPa": 0.97}}], "run_times": ["a search for paths on the learned potential PET-MAD-S 1.6 (101 atoms): 3,937 s on 16 vCPUs (AMD EPYC).", "r²SCAN relaxations and elastic bands in our DFT code, for a guest in a void, 12 runs (101 atoms): 1,067 to 7,522 s each on 16 vCPUs (AMD EPYC 9755, Intel Xeon, Intel Xeon 6975P-C).", "searches for saddles and their ends with a learned potential, and not DFT, 6 runs (101 atoms): 58 to 118 s each on one shared H100.", "r²SCAN relaxations and elastic bands in our DFT code, for a guest in a void, 2 runs (101 atoms): 64 to 83 s each on one H100.", "searches for lower electronic states, and single points in r²SCAN, PBEsol and RPBE, in our DFT code, 3 runs (100 to 101 atoms): 60 to 154 s each on one H100.", "searches for lower electronic states, and single points in r²SCAN, PBEsol and RPBE, in our DFT code, 6 runs (100 to 101 atoms): 1,342 to 12,731 s each on 16 vCPUs (AMD EPYC, AMD EPYC 9755, Intel Xeon).", "a search for paths on the learned potential PET-MAD-S 1.6 (101 atoms): 1,993 s on 4 vCPUs (AMD EPYC).", "r²SCAN relaxation of an element's crystal in our DFT code (1 atoms): 9 s on 8 vCPUs (AMD EPYC).", "PBEsol relaxation of an element's crystal in our DFT code (1 atoms): 7 s on 8 vCPUs (AMD EPYC).", "RPBE relaxation of an element's crystal in our DFT code (1 atoms): 8 s on 8 vCPUs (AMD EPYC).", "searches for lower electronic states, and single points in r²SCAN, PBEsol and RPBE, in our DFT code, 2 runs (100 atoms): 44 to 48 s each on one H200."]}